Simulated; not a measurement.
{"title": "A matched pair for the selective deposition of HfO₂: Hf(OtBu)₄, with AcOH as the inhibitor, on Cu(111) and on Si₃N₄", "precursor": "Hf(OtBu)₄ [tetrakis(tert-butoxo)hafnium]", "inhibitor": "AcOH [acetic acid]", "co-reactant": "H₂O [water]", "series": ["Selective deposition: Hf(OtBu)₄ [tetrakis(tert-butoxo)hafnium], after each inhibitor, on two surfaces. The first is bare Cu(111), and the second is amorphous Si₃N₄ with 4.3 NH₂ and 4.3 NH per nm²"], "method": "Plane-wave PAW DFT, on periodic slabs. Learned potentials quenched any glass and proposed the poses and paths, and r²SCAN+rVV10 refined the lowest, so it gives the structures, bond lengths and charges. The other functionals' energies are single points on those structures, with hybrids only where the slab has a gap. A lower pose or path may exist, and only a few sorts of first reaction were searched. On a layer those were up to three sorts at what is left of the surface, and one attack on the inhibitor.", "known_errors": "Such calculations failed our test of whether they predict a measured selectivity. A kinetic rule, which we fixed beforehand, turned their energies into a call of growth on one surface, on the other, or with no selectivity. It was right for 22 of 50 published cases (44%), where always saying “no selectivity” is right for 25. Of the 25 selective cases it got 6 and had 3 backwards, and it called 9 of the other 25 selective. Where all the functionals agreed it was right for 19 of 38. On 24 further cases it got 11, as does that same guess. This tests the slabs, the energies and that rule together, and says nothing of any one energy's accuracy. The simpler comparisons of rates that are given here weren't tested themselves, and neither they nor the methods' agreement should be read as a forecast of whether or where a film grows. Each surface is one small, ideal patch, which is taken to stay as it is. A rate is that of the most reactive site that was found, however scarce, so a face with few such sites can seem as reactive as one with many. Steps, grain boundaries, dirt, later reactions, the precursor's decomposition in the gas and the growth of nuclei are left out, so a ratio of first steps' rates isn't a film's selectivity. This method's transition states missed our check against measurements: r²SCAN+rVV10 put 18 of 19, mostly of small molecules on silicon and metals, lower against the gas than experiments do, and was off by 0.38 eV on average (76% of their mean size, or 3.7 decades in a rate at 250 °C), and rev-vdW-DF2 by 0.30 eV (59%). A second check judged r²SCAN+rVV10's mean errors by pass marks that we fixed beforehand. Its measurements are mostly of small molecules, and its desorptions mostly of weakly bound ones, near 200 K. The 55 free-energy barriers to desorption from metals were 22% off, mostly too high, which passes, but is no better than guessing one value for all (rev-vdW-DF2 was 30% off, mostly too low, and misses). Without Au and Ag r²SCAN+rVV10's error is 32%, which would miss. The 31 on bare oxides and graphite were 18% off, which passes (rev-vdW-DF2 was 29% off, and misses). The 20 prefactors of desorption were 1.5 decades off, mostly too high, which only just passes, but is no better than guessing one value for all. The 16 free-energy barriers to a first reaction on metals were 26% off, mostly too low, which misses (rev-vdW-DF2 was 26% off, mostly too low, and misses). The 14 free-energy barriers to a layer's decomposition on metals were 51% off, mostly too high, which misses, and is no better than guessing one value for all (rev-vdW-DF2 was 50% off, and misses). The worst was four times too high, in a perfect layer that left its fragments no free site, and 3 more layers gave no value. The 10 chances that a precursor reacts at a collision were 4.2 decades off, too high in 8, which misses, and is no better than guessing one value for all (rev-vdW-DF2 was 4.0 decades off, too high in 8, and misses). About half of those references are our estimates from the dose that saturates a face, whereas the calculation is for its best site. The 12 chances that H₂ or CH₄ reacts at a collision with a metal were 1.6 decades off, too high in 12, which passes (rev-vdW-DF2 was 1.0 decades off, too high in 10, and passes). The 43 full layers' densities were 27% off, which misses. On metals the outcome was right for 42 of 43 molecules that react on heating, and 18 of 27 that leave whole, which misses. Another 5 of its slowest cases hadn't ended. No rate was checked for a precursor of Mo, Ru or Hf, on a native oxide, or for any precursor on a layer. The Si₃N₄ slab isn't in its lowest form. The values here count from the slab as it was prepared, unless they say otherwise.", "definitions": "Energies are electronic ones, in eV, with no zero-point term. A binding energy, a top and a reaction energy count from the surface and the molecule apart, and are negative where they lie lower. A reaction's top is its highest saddle, or what stands in for one, and its products may lie higher still. Its barrier is that top above the whole molecule's bound state, as it's given. No barrier was searched between that state and the gas or a path's start, so the desorption barrier is taken as the binding's size. A reaction's values are those of the site where its path was followed, and its product may lie lower at another. A table of the fastest reaction's rates takes each method's own fastest at each temperature. But on a layer each reaction's way in from the gas was followed too, and gives the top where it's the harder step. A layer's loss counts from the intact layer, with any co-reactant apart. It's that of one of the better-held molecules, so a weaker one may go sooner, and the last ones later. A method that has no value for it is given r²SCAN+rVV10's in the fates. Those and the uptakes are a freshly dosed layer's, before any co-reactant. A star marks what is bound to the surface, and ·H a molecule or ligand that has taken up a hydrogen.", "rates": {"about": "Rates are by transition-state theory, from each named method's energies on r²SCAN+rVV10's structures, with a value for each temperature. The spread is the range of the methods' logarithms. rev-vdW-DF2 and optB88-vdW are close kin, so their agreement shows little. Gases are ideal, with their translation, rigid rotation, symmetry number and spin. Calculated vibrations are r²SCAN+rVV10's harmonic ones, of the whole molecule and of the surface's light atoms that it engages. A small imaginary one counts as real, and any under 50 cm⁻¹ is raised to that. Estimated vibrations come from a rule of ours, which turns a gas's rigid motions into soft vibrations and is fitted to calculated ones, so their prefactors are only typical ones. On 919 calculated states, most of them outside that fit, it misses the free energy's thermal part by 12% on average (about 13-fold in a rate at 280 °C), and by far more with bulky ligands, so it's shifted to match a like calculated state where there is one. For a bulky precursor that is bonded or reacting on an insulator's layer, that shift instead comes from fits of ours to how tightly its structure is held, made on about 4,000 calculated states. With each face left out in turn, they miss those states' thermal part by 5% on average (about threefold in a rate at 250 °C). They're less sure in the most crowded states, and at a top that is no saddle. On a conductor's layer the same fits are used, and are less sure, since they were made on insulators. They're corrected there by half of their mean miss on the clean face, for that precursor or else for others. Every site is taken to cover 0.2 nm², to match the calculated one, to ignore its neighbours and to trap each molecule that strikes it while it's empty. Desorption follows from that by detailed balance. “At once” marks a constant over kT/h, about 10¹³ s⁻¹, where this theory fails and no spread is given. A reaction's rate is how fast an unreacted site is converted for good, if that were its only reaction. A product can fall back until its by-product leaves, or until a further step uses it up, which is assumed to take a second. Only the time that a site spends unreacted is counted, so a rate can exceed that step's. A layer's group that leaves as a molecule counts as lost only once it's in the gas. An H atom that splits off an arriving molecule on a metal is assumed not to return. The rate includes the wait for a molecule, so it can't exceed the collisions, and methods that all reach that limit may still differ on the barrier. Tunnelling, other conformers and a weakly bound molecule's free gliding are left out, so the spread isn't the whole error. These are single steps on an ideal face, and not rates of growth.", "celsius": [150, 250, 350], "pressures_Pa": {"precursor": 10, "inhibitor": 100, "co-reactant": 100}}, "surfaces": {"Cu(111)": {"is": "bare Cu(111)", "work_function_eV": {"r²SCAN+rVV10": 4.94}}, "Si₃N₄": {"is": "amorphous Si₃N₄ with 4.3 NH₂ and 4.3 NH per nm²", "note": "This is one patch of 1.2 nm² of one glass, whose sites differ from each other and from other patches'. Its top has tetrahedra that share an edge, which may be unusually reactive.", "slab's_band_edges_from_the_vacuum_eV": {"r²SCAN+rVV10": {"highest_filled": -4.53, "lowest_empty": -0.76}, "HSE06-D3(BJ)": {"highest_filled": -5.15, "lowest_empty": -0.75}}}}, "precursor_on_the_clean_surfaces": {"Cu(111)": {"cell": "1.48 nm², 108 atoms before the gas, 3×3 k-points and 540 eV", "whole_molecule": {"held_by": "4 bonds between its Hf and the face's Cu and 2 bonds between its O and the face's Cu", "shortest_distances_Å": {"its Hf to the face's Cu": 2.94, "its O to the face's Cu": 2.05}, "its_most_stretched_bond": "Hf–O, by 10%", "bader_charge_of_the_bound_molecule_e": -0.1, "binding_energy_eV": {"r²SCAN+rVV10": -1.62, "rev-vdW-DF2": -0.87, "optB88-vdW": -1.29, "spread": "0.75 eV (46%)"}, "vibrations": "calculated", "desorption": {"log10_prefactor_per_second_at_250_C": 22.0, "log10_rate_constant_per_second": {"r²SCAN+rVV10": [2.8, 6.5, 8.9], "rev-vdW-DF2": [11.7, "at once", "at once"], "optB88-vdW": [6.7, 9.7, 11.6], "spread": [8.9, null, null]}}}, "fastest_reaction_by_r²SCAN+rVV10_at_250_C": {"equation": "Hf(OtBu)₄ → Hf(OtBu)₃* + OtBu*", "doubts": ["Some of these results are doubtful; see the notes after them."], "sort": "scission of its Hf–OtBu bond", "lengths_at_its_top_Å": {"Hf–O, parting": 3.09}, "bader_charge_of_the_gas's_atoms_at_its_end_e": -0.12, "reaction_energy_eV": {"r²SCAN+rVV10": -1.97, "rev-vdW-DF2": -1.26, "optB88-vdW": -1.66, "spread": "0.71 eV (36%)"}, "vibrations": "calculated", "log10_prefactor_per_second_at_250_C": 13.8, "notes_on_the_results": {"doubts": ["By r²SCAN+rVV10 at 250 °C its product mostly falls back, so its rate rests on the assumed further step, and would be higher if that is quicker, as when its parts move apart on the metal or one of them desorbs.", "On its path the molecule comes near its periodic image, so the values include that contact.", "Its reaction energy is that of a lower form of the product, to which no way was calculated."]}}, "other_reactions": [{"equation": "Hf(OtBu)₄ → C₁₆H₃₅HfO₄* + H*, by C–H scission", "doubts": ["Some of these results are doubtful; see the notes after them."], "r²SCAN+rVV10": {"reaction_energy_eV": -1.03}, "notes_on_the_results": {"doubts": ["Its reaction energy is that of a lower form of the product, to which no way was calculated."]}}]}, "Si₃N₄": {"whole_molecule": {"held_by": "2 bonds between its Hf and the face's N and 1 hydrogen bond between its O and the face's H", "shortest_distances_Å": {"its Hf to the face's N": 2.39, "its O to the face's H": 1.94}, "its_most_stretched_bond": "Hf–O, by 8%", "bader_charge_of_the_bound_molecule_e": -0.11, "binding_energy_eV": {"r²SCAN+rVV10": -1.5, "rev-vdW-DF2": -1.13, "optB88-vdW": -1.64, "HSE06-D3(BJ)": -1.54, "ωB97M-V": -1.7, "spread": "0.57 eV (38%)"}, "vibrations": "calculated", "desorption": {"log10_prefactor_per_second_at_250_C": 24.1, "log10_rate_constant_per_second": {"r²SCAN+rVV10": [7.4, 10.6, 12.7], "rev-vdW-DF2": [11.8, "at once", "at once"], "optB88-vdW": [5.6, 9.2, 11.6], "HSE06-D3(BJ)": [6.9, 10.2, 12.4], "ωB97M-V": [5.0, 8.6, 11.1], "spread": [6.8, null, null]}}}, "fastest_reaction_by_r²SCAN+rVV10_at_250_C": {"equation": "N–H* + Hf(OtBu)₄ → N–Hf(OtBu)₃* + tBuOH", "sort": "exchange of its OtBu with the face's N–H", "lengths_at_its_top_Å": {"N–H, parting": 1.28, "H–O, forming": 1.25, "Hf–N, forming": 2.27}, "reaction_energy_with_the_by_product_in_the_gas_eV": {"r²SCAN+rVV10": -0.61, "rev-vdW-DF2": -0.39, "optB88-vdW": -0.69, "HSE06-D3(BJ)": -0.77, "ωB97M-V": -0.72, "spread": "0.38 eV (62%)"}, "desorption_barrier_of_the_by_product_eV": {"r²SCAN+rVV10": 0.7, "rev-vdW-DF2": 0.57, "optB88-vdW": 0.77, "HSE06-D3(BJ)": 0.62, "ωB97M-V": 0.8, "spread": "0.23 eV (33%)"}, "vibrations": "calculated", "log10_prefactor_per_second_at_250_C": 13.2}}}, "inhibitor_on_the_clean_surfaces": {"Cu(111)": {"cell": "0.88 nm², 64 atoms before the gas, 4×4 k-points and 540 eV", "whole_molecule": {"held_by": "1 bond between its O and the face's Cu", "shortest_distances_Å": {"its O to the face's Cu": 2.08}, "bader_charge_of_the_bound_molecule_e": -0.03, "binding_energy_eV": {"r²SCAN+rVV10": -0.67, "rev-vdW-DF2": -0.47, "optB88-vdW": -0.52, "spread": "0.20 eV (30%)"}, "vibrations": "calculated", "desorption": {"log10_prefactor_per_second_at_250_C": 16.1, "log10_rate_constant_per_second": {"r²SCAN+rVV10": [9.0, 10.4, 11.3], "rev-vdW-DF2": [11.4, 12.3, 12.9], "optB88-vdW": [10.8, 11.8, 12.5], "spread": [2.4, 1.9, 1.6]}}}, "fastest_reaction_by_r²SCAN+rVV10_at_250_C": {"equation": "AcOH → OAc* + H*, by O–H scission", "doubts": ["Some of these results are doubtful; see the notes after them."], "sort": "scission of its O–H bond", "lengths_at_its_top_Å": {"O–H, parting": 1.51}, "bader_charge_of_the_gas's_atoms_at_its_end_e": -0.95, "vibrations": "calculated", "log10_prefactor_per_second_at_250_C": 13.1, "notes_on_the_results": {"doubts": ["By r²SCAN+rVV10 at 250 °C its H could return within a second, so its rate holds only if that H is carried off."]}}, "other_reactions": [{"equation": "AcOH → C₂H₃O₂* + H*, by C–H scission"}]}, "Si₃N₄": {"cell": "1.16 nm², 105 atoms before the gas, 1×1 k-points and 540 eV", "whole_molecule": {"held_by": "1 hydrogen bond between its H and the face's N and 2 hydrogen bonds between its O and the face's H", "shortest_distances_Å": {"its H to the face's N": 1.56, "its O to the face's H": 1.89}, "its_most_stretched_bond": "O–H, by 8%", "bader_charge_of_the_bound_molecule_e": -0.1, "binding_energy_eV": {"r²SCAN+rVV10": -1.02, "rev-vdW-DF2": -0.93, "optB88-vdW": -1.04, "HSE06-D3(BJ)": -1.05, "ωB97M-V": -0.95, "spread": "0.12 eV (12%)"}, "vibrations": "calculated", "desorption": {"log10_prefactor_per_second_at_250_C": 18.2, "log10_rate_constant_per_second": {"r²SCAN+rVV10": [6.9, 9.0, 10.5], "rev-vdW-DF2": [7.9, 9.9, 11.2], "optB88-vdW": [6.6, 8.9, 10.3], "HSE06-D3(BJ)": [6.5, 8.8, 10.3], "ωB97M-V": [7.8, 9.8, 11.1], "spread": [1.4, 1.1, 0.9]}}}, "fastest_reaction_by_r²SCAN+rVV10_at_250_C": {"equation": "NH₂* + AcOH → OAc* + NH₃", "doubts": ["Some of these results are doubtful; see the notes after them."], "sort": "condensation of its O–H with the face's N–H group", "lengths_at_its_top_Å": {"O–H, parting": 1.55, "H–N, forming": 1.07, "Si–O, forming": 2.17}, "reaction_energy_with_the_by_product_in_the_gas_eV": {"r²SCAN+rVV10": -0.68, "rev-vdW-DF2": -0.58, "optB88-vdW": -0.68, "HSE06-D3(BJ)": -0.63, "ωB97M-V": -0.69, "spread": "0.11 eV (16%)"}, "desorption_barrier_of_the_by_product_eV": {"r²SCAN+rVV10": 0.33, "rev-vdW-DF2": 0.28, "optB88-vdW": 0.34, "HSE06-D3(BJ)": 0.29, "ωB97M-V": 0.34, "spread": "0.06 eV (18%)"}, "vibrations": "calculated and estimated", "log10_prefactor_per_second_at_250_C": 13.3, "notes_on_the_results": {"doubts": ["Its top has no imaginary vibration among the atoms that were moved, so it's very flat, or needs more of the face to move."]}}, "other_reactions": [{"equation": "AcOH → OAc* + H*, by O–H scission, opening one of the face's Si–N bonds", "notes_on_the_results": {"doubts": ["At 250 °C its product mostly falls back."]}}]}}, "inhibitor_layers": {"Cu(111)": {"form": "a layer of C₂H₃O₂ from AcOH, held by O–Cu bonds (AcOH → C₂H₃O₂* + ½ H₂)", "molecules_in_the_cell": 10, "molecules_per_nm2": 6.7, "height_Å": 4.5, "bonds_to_the_face": {"O–Cu": {"for_each_molecule": 2.2, "mean_Å": 2.01}}, "share_of_the_face_hidden_from_above": 0.97, "widest_opening_from_above_Å": 0.6, "widest_opening_with_one_missing_Å": 2.1, "energy_of_adding_the_first_eV": {"r²SCAN+rVV10": -0.81, "rev-vdW-DF2": -0.52, "optB88-vdW": -0.62, "spread": "0.29 eV (36%)"}, "loss_by_heat": {"equation": "C₂H₃O₂* → C₂H₃O* + O*", "doubts": ["An acid's layer on a metal may also decompose by C–H scission, which wasn't searched, and so may go far sooner than this.", "Some of these results are doubtful; see the notes after them."], "reaction_energy_eV": {"r²SCAN+rVV10": 2.23, "rev-vdW-DF2": 2.28, "optB88-vdW": 2.32, "spread": "0.09 eV (4%)"}, "vibrations": "calculated and estimated", "log10_rate_of_crossing_its_top_per_molecule_per_second": {"r²SCAN+rVV10": [-14.0, -8.8, -5.3], "rev-vdW-DF2": [-14.0, -8.8, -5.3], "optB88-vdW": [-14.5, -9.2, -5.6], "spread": [0.5, 0.4, 0.3]}, "notes_on_the_results": {"doubts": ["By r²SCAN+rVV10 at 250 °C its product mostly falls back, so its rate of crossing is an upper limit on its decomposing by this path.", "In C₂H₃O₂* → C₂H₃O* + O* nothing was followed to the gas. Its products lie where the path ended, which may be far above their lowest places. So the molecule may decompose nearly as fast as it crosses that top.", "At the top of C₂H₃O₂* → CH₃* + CO₂ one of the face's Cu atoms is pulled 3.0 Å out of it. The top's energy includes that, so it isn't the reaction's on a flat face."]}}, "loss_by_H₂O": {"equation": "C₂H₃O₂* + H₂O → AcOH + OH*", "doubts": ["Some of these results are doubtful; see the notes after them."], "reaction_energy_with_the_by_product_in_the_gas_eV": {"r²SCAN+rVV10": 0.68, "rev-vdW-DF2": 0.58, "optB88-vdW": 0.72, "spread": "0.14 eV (21%)"}, "vibrations": "calculated", "log10_rate_per_molecule_per_second": {"r²SCAN+rVV10": [-0.4, 0.9, 1.3], "rev-vdW-DF2": [-1.0, -0.6, -0.3], "optB88-vdW": [-1.1, -0.4, -0.1], "spread": [0.7, 1.5, 1.6]}, "notes_on_the_results": {"doubts": ["This is of H₂O's binding. The face has rearranged under the bound molecule, in that 2 of its Cu–O bonds parted. The binding includes that, and no barrier to it was searched for."]}}}, "Si₃N₄": {"form": "a layer of C₂H₃O₂ from AcOH, held by O–Si bonds, in place of some of the face's NH₂ (AcOH + NH₂* → C₂H₃O₂* + NH₃)", "molecules_in_the_cell": 5, "molecules_per_nm2": 4.3, "height_Å": 2.9, "bonds_to_the_face": {"O–Si": {"for_each_molecule": 1.0, "mean_Å": 1.67}}, "hydrogen_bonds": {"the face's N–H to its O": {"for_each_molecule": 0.6, "mean_Å": 2.16}}, "share_of_the_face_hidden_from_above": 0.73, "widest_opening_from_above_Å": 3.4, "widest_opening_with_one_missing_Å": 3.4, "face's_protons_left_in_the_cell": {"N–H": 5}, "energy_of_adding_the_first_eV": {"r²SCAN+rVV10": -0.74, "rev-vdW-DF2": -0.68, "optB88-vdW": -0.79, "HSE06-D3(BJ)": -0.7, "ωB97M-V": -0.77, "spread": "0.11 eV (15%)"}, "loss_by_heat": {"equation": "C₂H₃O₂* + H* → AcOH", "doubts": ["Some of these results are doubtful; see the notes after them."], "note": "In r²SCAN+rVV10 its top is crossed far faster than this, and the rate is set by the escape of what leaves.", "reaction_energy_with_the_by_product_adsorbed_eV": {"r²SCAN+rVV10": 1.95, "rev-vdW-DF2": 1.85, "optB88-vdW": 1.94, "HSE06-D3(BJ)": 1.97, "ωB97M-V": 2.05, "spread": "0.20 eV (10%)"}, "reaction_energy_with_the_by_product_in_the_gas_eV": {"r²SCAN+rVV10": 4.13, "rev-vdW-DF2": 3.84, "optB88-vdW": 4.05, "HSE06-D3(BJ)": 4.16, "ωB97M-V": 4.24, "spread": "0.40 eV (10%)"}, "vibrations": "calculated", "log10_rate_per_molecule_per_second": {"r²SCAN+rVV10": [-30.1, -20.9, -14.6], "rev-vdW-DF2": [-26.7, -18.1, -12.3], "optB88-vdW": [-29.2, -20.1, -14.0], "HSE06-D3(BJ)": [-30.4, -21.1, -14.9], "ωB97M-V": [-31.4, -21.9, -15.5], "spread": [4.7, 3.8, 3.2]}, "notes_on_the_results": {"doubts": ["One of its bonds parts where no saddle was located, so its saddle is that of another stage.", "Its saddle is very loose, or another motion's.", "The layer is crowded, in that its weakest molecule gains 0.3 eV less than a lone one in r²SCAN+rVV10. Any one molecule's loss can relieve that, so a fast loss may only thin the layer."]}}, "loss_by_H₂O": {"equation": "C₂H₃O₂* + H₂O → AcOH + OH*", "doubts": ["Some of these results are doubtful; see the notes after them."], "reaction_energy_with_the_by_product_in_the_gas_eV": {"r²SCAN+rVV10": -0.06, "rev-vdW-DF2": -0.08, "optB88-vdW": 0.02, "HSE06-D3(BJ)": -0.05, "ωB97M-V": 0.03, "spread": "0.11 eV"}, "vibrations": "calculated", "log10_rate_per_molecule_per_second": {"r²SCAN+rVV10": [-3.3, -2.5, -2.0], "rev-vdW-DF2": [-3.9, -3.0, -2.4], "optB88-vdW": [-3.5, -2.7, -2.1], "HSE06-D3(BJ)": [-5.0, -3.9, -3.1], "ωB97M-V": [-4.0, -3.1, -2.5], "spread": [1.7, 1.4, 1.1]}, "notes_on_the_results": {"doubts": ["One of its bonds parts where no saddle was located, so its saddle is that of another stage.", "The layer is crowded, in that its weakest molecule gains 0.3 eV less than a lone one in r²SCAN+rVV10. Any one molecule's loss can relieve that, so a fast loss may only thin the layer."]}}}}, "precursor_on_a_full_layer": {"Cu(111)": {"cell": "1.48 nm², with 178 atoms in the slab and its layer, 2×2 k-points and a cutoff of 540 eV", "whole_molecule": {"held_by": "no bond or hydrogen bond, going by distances", "shortest_distances_Å": {"its H to an inhibitor's C": 2.83}, "height_of_its_Hf_above_the_undisturbed_layer's_highest_heavy_atom_Å": 5.2, "bader_charge_of_the_bound_molecule_e": 0.0, "binding_energy_eV": {"r²SCAN+rVV10": -0.68, "rev-vdW-DF2": -0.58, "optB88-vdW": -0.93, "spread": "0.35 eV (51%)"}, "vibrations": "estimated", "desorption": {"log10_rate_constant_per_second": {"r²SCAN+rVV10": ["at once", "at once", "at once"], "rev-vdW-DF2": ["at once", "at once", "at once"], "optB88-vdW": [11.1, 13.0, "at once"]}}}, "reactions": "The products of scission of its Hf–OtBu bond didn't keep their bonds as DFT relaxed them. The products of scission of one of its C–H bonds didn't keep their bonds as DFT relaxed them. The products of an attack at the O that anchors the inhibitor, with a ligand going to the face's Cu didn't keep their bonds as DFT relaxed them."}, "Si₃N₄": {"cell": "1.16 nm², with 125 atoms in the slab and its layer, 1×1 k-points and a cutoff of 540 eV", "doubts": ["Some of these results are doubtful; see the notes after them."], "whole_molecule": {"held_by": "no bond or hydrogen bond, going by distances", "shortest_distances_Å": {"its Hf to an inhibitor's H": 3.04}, "height_of_its_Hf_above_the_undisturbed_layer's_highest_heavy_atom_Å": 2.3, "bader_charge_of_the_bound_molecule_e": 0.02, "binding_energy_eV": {"r²SCAN+rVV10": -0.97, "rev-vdW-DF2": -0.76, "optB88-vdW": -1.34, "HSE06-D3(BJ)": -0.95, "ωB97M-V": -1.13, "spread": "0.58 eV (60%)"}, "vibrations": "estimated", "desorption": {"log10_prefactor_per_second_at_250_C": 20.8, "log10_rate_constant_per_second": {"r²SCAN+rVV10": [10.7, 12.6, "at once"], "rev-vdW-DF2": ["at once", "at once", "at once"], "optB88-vdW": [6.2, 9.0, 10.9], "HSE06-D3(BJ)": [10.8, 12.7, "at once"], "ωB97M-V": [8.7, 11.0, 12.6]}}}, "notes_on_the_results": {"doubts": ["The bound precursor comes within 2.4 Å of its periodic image, so its energy includes that contact."]}}}, "precursor_on_a_layer_with_one_molecule_missing": {"Cu(111)": {"cell": "1.48 nm², with 171 atoms in the slab and its layer, 2×2 k-points and a cutoff of 540 eV", "not_searched": ["The products of scission of its Hf–OtBu bond didn't keep their bonds as DFT relaxed them.", "The products of an attack at the O that anchors the inhibitor, with a ligand going to the face's Cu didn't keep their bonds as DFT relaxed them."], "whole_molecule": {"held_by": "no bond or hydrogen bond, going by distances", "shortest_distances_Å": {"its H to an inhibitor's O": 2.4}, "height_of_its_Hf_above_the_undisturbed_layer's_highest_heavy_atom_Å": 3.4, "bader_charge_of_the_bound_molecule_e": 0.01, "binding_energy_eV": {"r²SCAN+rVV10": -0.83, "rev-vdW-DF2": -0.63, "optB88-vdW": -1.09, "spread": "0.46 eV (55%)"}, "vibrations": "estimated", "desorption": {"log10_rate_constant_per_second": {"r²SCAN+rVV10": [12.3, "at once", "at once"], "rev-vdW-DF2": ["at once", "at once", "at once"], "optB88-vdW": [9.1, 11.4, 12.9]}}}, "fastest_reaction_by_r²SCAN+rVV10_at_250_C": {"equation": "Hf(OtBu)₄ → C₁₆H₃₅HfO₄* + H*, by C–H scission", "doubts": ["Some of these results are doubtful; see the notes after them."], "sort": "scission of one of its C–H bonds", "lengths_at_its_top_Å": {"C–H, parting": 1.86}, "reaction_energy_eV": {"r²SCAN+rVV10": 0.57, "rev-vdW-DF2": 1.17, "optB88-vdW": 0.71, "spread": "0.60 eV (105%)"}, "vibrations": "estimated", "log10_prefactor_per_second_at_250_C": 12.1, "notes_on_the_results": {"doubts": ["By r²SCAN+rVV10 at 250 °C its H could return within a second, so its rate holds only if that H is carried off.", "The search moved inhibitors by up to 2.1 Å across the face, and the energies include that. No barrier to those moves was calculated, so the layer may block more than this shows."]}}}, "Si₃N₄": {"cell": "1.16 nm², with 121 atoms in the slab and its layer, 1×1 k-points and a cutoff of 540 eV", "doubts": ["Some of these results are doubtful; see the notes after them."], "whole_molecule": {"held_by": "bonding of its Hf to an inhibitor's O", "shortest_distances_Å": {"its Hf to an inhibitor's O": 2.31}, "height_of_its_Hf_above_the_undisturbed_layer's_highest_heavy_atom_Å": 2.0, "bader_charge_of_the_bound_molecule_e": 0.0, "binding_energy_eV": {"r²SCAN+rVV10": -1.33, "rev-vdW-DF2": -1.04, "optB88-vdW": -1.59, "HSE06-D3(BJ)": -1.24, "ωB97M-V": -1.5, "spread": "0.55 eV (41%)"}, "vibrations": "estimated", "desorption": {"log10_prefactor_per_second_at_250_C": 21.6, "log10_rate_constant_per_second": {"r²SCAN+rVV10": [7.1, 9.9, 11.8], "rev-vdW-DF2": [10.6, 12.7, "at once"], "optB88-vdW": [4.0, 7.4, 9.6], "HSE06-D3(BJ)": [8.1, 10.7, 12.5], "ωB97M-V": [5.1, 8.3, 10.4], "spread": [6.6, 5.3, null]}}}, "fastest_reaction_by_r²SCAN+rVV10_at_250_C": {"equation": "N–H* + Hf(OtBu)₄ → N–Hf(OtBu)₃* + tBuOH", "sort": "exchange of its OtBu with the face's N–H", "lengths_at_its_top_Å": {"N–H, parting": 1.72, "H–O, forming": 1.01, "Hf–N, forming": 2.87}, "reaction_energy_with_the_by_product_in_the_gas_eV": {"r²SCAN+rVV10": 0.61, "rev-vdW-DF2": 0.87, "optB88-vdW": 0.41, "HSE06-D3(BJ)": 0.62, "ωB97M-V": 0.4, "spread": "0.47 eV (77%)"}, "desorption_barrier_of_the_by_product_eV": "The products lie under 0.1 eV higher apart than where the path ended, which may be a strained state.", "vibrations": "calculated and estimated", "log10_prefactor_per_second_at_250_C": 10.1}, "other_reactions": [{"equation": "[C₂H₃O₂]* + Hf(OtBu)₄ → OtBu* + [C₂H₃O₂]Hf(OtBu)₃, where the inhibitor's group is in square brackets", "doubts": ["Some of these results are doubtful; see the notes after them."], "r²SCAN+rVV10": {"reaction_energy_with_the_by_product_in_the_gas_eV": -0.64}, "notes_on_the_results": {"doubts": ["Its saddle wasn't followed down to the reactants and the products.", "The surface without what leaves was built afresh from the undisturbed layer, which gave a lower form than the search's own. No path to that form was searched."]}}], "notes_on_the_results": {"doubts": ["The bound precursor comes within 2.5 Å of its periodic image, so its energy includes that contact."]}}}, "comparison": {"about": "These are calculated steps on ideal slabs, and no forecast of whether or where a film grows, even where the methods agree. A rule that we built on such steps called 22 of 50 published cases of selective deposition rightly (44%), where always saying “no selectivity” gets 25. What follows comes from the same states as the rates above. The precursor's uptake is how often an empty site gains it for at least a second. Where the bound molecule stays that long, every collision is assumed to count, less any that a calculated saddle before that state turns back. Otherwise it's the collisions times the chance of its likeliest reaction that leaves its central atom there. It has a range where a product can fall back or carry that atom off, or where the whole molecule, if it ignored its neighbours, would fill most sites but leaves within a second, as the further step that uses that state up takes a second or no time. Where r²SCAN+rVV10 has a by-product leave within that second, its calculated exit is the further step, and gives no range. By our own criterion the inhibitor stays where a lone molecule takes the layer's form within 100 s at 100 Pa, and then can't return to the gas within a second. A form that loses an H to a metal, or an acidic one to a bare metallic nitride's N or a metal's adsorbed O (whose hop to the metal is assumed), stays instead unless it's over 0.2 eV uphill in free energy, with that H adsorbed or gone as H₂ at 0.1 Pa, and always where we lack the H's energy. The layer is then taken to be complete, unless heat removes one of its molecules, or takes one over the top of a scission on a metal (other than a β hydrogen's), within a second, which may only thin it, and the precursor then has no rate. Nor has it where a form that wouldn't last crosses such a top, or loses one of two fragments other than H, sooner than it returns to the gas. Otherwise, where no form stays the surface is taken to be clean, though a few molecules may still break there, and where only another form does, whose layer wasn't calculated, the precursor has no rate. A layer is full by our own cut-off on what a further molecule gains, and a missing molecule's site is as it was before the inhibitor came. Further bonds, cross-links and reactions of a molecule's leftover ligands are left out, and only a few sorts of loss were searched. A form that has given off a by-product is assumed not to return, though on a hydroxylated oxide it might, by taking a neighbouring OH's proton.", "the_inhibitor's_fate": {"Cu(111)": {"note": "These leave out a possible way of decomposing, which wasn't searched.", "r²SCAN+rVV10": ["stays", "stays", "stays"], "rev-vdW-DF2": ["stays", "stays", "stays but may not fill its layer"], "optB88-vdW": ["stays", "stays", "stays"]}, "Si₃N₄": {"r²SCAN+rVV10": ["stays", "stays", "stays"], "rev-vdW-DF2": ["stays", "stays", "stays"], "optB88-vdW": ["stays", "stays", "stays"], "HSE06-D3(BJ)": ["stays", "stays", "stays"], "ωB97M-V": ["stays", "stays", "stays"]}}, "log10_of_the_precursor's_uptake_on_Cu(111)_over_that_on_Si₃N₄": {"without the inhibitor": {"r²SCAN+rVV10": [0.0, 0.4, "-1.1 to 2.6"], "rev-vdW-DF2": [-2.0, "-3.2 to -0.3", "-4.1 to 0.2"], "optB88-vdW": [-0.5, "-3.7 to -0.7", "-4.7 to -0.3"], "spread": [2.0, 4.1, 3.6]}}, "at_250_C": {"the inhibitor": "By r²SCAN+rVV10, on Cu(111) the inhibitor stays, and on Si₃N₄ it stays. On Cu(111) the layer's form lasts only if the H that it loses is carried off. On Cu(111) H₂O removes a better-held molecule of the layer in about 10^-1 s (C₂H₃O₂* + H₂O → AcOH + OH*, +0.7 eV). What that leaves can differ from the calculated gap. On Cu(111) the layer may decompose far sooner than calculated, by a scission that wasn't searched. On Si₃N₄ H₂O removes a better-held molecule of the layer in very roughly 10^3 s (C₂H₃O₂* + H₂O → AcOH + OH*, -0.1 eV), which may only thin it, as it's crowded. What that leaves can differ from the calculated gap.", "without the inhibitor": "By r²SCAN+rVV10, on Cu(111) the precursor is taken up by reacting (Hf(OtBu)₄ → Hf(OtBu)₃* + OtBu*), at about 10^3 s⁻¹. On Si₃N₄ the precursor is taken up by reacting (N–H* + Hf(OtBu)₄ → N–Hf(OtBu)₃* + tBuOH), at about 10^3 s⁻¹. Its calculated uptake is within tenfold on the two by r²SCAN+rVV10, but left undecided between the two by rev-vdW-DF2 and optB88-vdW. It's over 1 s⁻¹ on both by r²SCAN+rVV10 and optB88-vdW."}}}